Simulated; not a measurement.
{"material": "amorphous Al₅₅Hf₃₄Mg₁₁ oxynitride with 5% N", "family": "amorphous high-κ oxides", "design": {"base": "Al", "second": "Mg", "second_percent": 11, "third": "Hf", "third_percent": 34, "fourth": null, "fourth_percent": 0, "nitrogen": 5}, "nominal_atomic_percent": {"Al": 21.35, "Hf": 13.2, "Mg": 4.27, "N": 3.06, "O": 58.12}, "method": "One cell of this glass, which learned potentials quenched from the melt and DFT then relaxed. One cell's values scatter about the glass's. Springs kept the hot anions from pairing. So fast a quench leaves more disorder than a real glass has, and the composition may really crystallise or unmix. VASP then calculated the cells in r²SCAN+rVV10 at one k-point, without spin. A cell counts as relaxed if no force is over 0.15 eV/Å. A learned potential proposes how the ions follow a strain or a field, and directions in which it slides are pinned. That can leave one cell's modulus a fifth too high. The moduli are Voigt's averages, an upper bound. Neighbours are counted within 1.32 times the cation's usual distance to its three nearest anions, and their means are over the cations. The mean bond length averages each kind of bond's median. The formation energy is from the elements' crystals and molecules, whose runs had their own cutoff and k-meshes, with no correction. The electrons' responses are plain r²SCAN's. The spectrum is of independent electrons on a finer mesh, with the empty bands raised by HSE06's shift. Tauc's line is fitted where α is 30,000 to 200,000 per cm, and no gap is given where it ends well below the cells' lowest transitions. The index is at 633 nm, from ε∞ in a finite field, with that spectrum's dispersion.", "check_against_measurements": {"summary": "Against measurements on dense films and bulk glasses of oxides and oxynitrides, this method's mean error, and its root-mean-square error in a change, were: density 1% low and 5% (45 cases); Young's modulus 18% low and 21% (29 cases); index 1% high and 3% (34 cases); dielectric constant κ 3% low and 37% (76 cases); Tauc gap 13% low and 23% (31 cases, and 1 with no value). Over amorphous materials of all sorts, they were 1% high and 2% for 50 bond lengths, and 1% high and 13% for 53 coordination numbers. No formation energy or thermal conductivity was compared.", "properties": {"density": {"bar": "met", "least_change_taken_as_resolved": "12%"}, "Young's modulus": {"bar": "missed, with an error in a change of 21% (23% among films), against a bar of 11% and 64% for predicting no change", "least_change_taken_as_resolved": "26%"}, "refractive index": {"bar": "missed, with an error in a change of 4.1% among films, against a bar of 3.5% and 19% for predicting no change", "least_change_taken_as_resolved": "7%"}, "dielectric constant κ": {"bar": "missed, with an error in a change of 37% (45% among films), against a bar of 15% and 90% for predicting no change", "least_change_taken_as_resolved": "57%"}, "Tauc gap": {"bar": "missed, with an error in a change of 23%, against a bar of 9% and 39% for predicting no change", "least_change_taken_as_resolved": "26%"}, "mean bond length": {"bar": "missed, with an error in a change of 2.7% among films, against a bar of 2% and 22% for predicting no change", "least_change_taken_as_resolved": "4%"}, "mean coordination number": {"bar": "missed, with an error in a change of 13% (15% among films), against a bar of 10% and 69% for predicting no change", "least_change_taken_as_resolved": "17%"}}}, "atoms_in_the_cell": {"Al": 21, "Hf": 13, "Mg": 4, "N": 3, "O": 57}, "density_g_per_cm3": 5.802, "youngs_modulus_gpa": 147.831, "mean_coordination": 5.184, "mean_bond_length_angstrom": 1.952, "formation_energy_ev_per_atom": -3.276, "static_dielectric_constant": 14.181, "refractive_index": 1.874, "tauc_gap_ev": 5.223, "bulk_modulus_gpa": 131.676, "shear_modulus_gpa": 56.3, "electronic_dielectric_constant": 3.427, "hse06_gap_between_levels_at_gamma_ev": 4.949, "failures": [], "structure_from_the_learned_potential": {"cubic_cell_side_angstrom": 10.421, "positions_angstrom": {"Al": [[4.855, 9.554, 5.702], [8.707, 4.256, 6.662], [9.621, 9.955, 5.065], [3.338, 10.327, 3.199], [6.858, 0.266, 2.966], [8.359, 2.217, 3.954], [0.565, 8.176, 8.764], [9.33, 3.859, 1.273], [6.515, 4.18, 8.662], [5.686, 7.843, 3.149], [0.724, 8.757, 2.476], [0.629, 0.379, 10.21], [3.218, 7.446, 1.931], [8.383, 7.588, 3.547], [10.188, 1.222, 7.211], [5.574, 1.277, 7.896], [5.027, 2.316, 3.156], [4.286, 5.125, 3.588], [5.706, 7.596, 0.181], [5.075, 4.074, 0.808], [9.56, 3.696, 9.039]], "Hf": [[2.142, 1.932, 5.138], [2.126, 8.448, 5.492], [3.827, 5.984, 9.177], [8.664, 9.338, 0.959], [0.798, 5.356, 3.749], [1.552, 5.112, 7.104], [0.84, 5.996, 0.362], [5.621, 6.704, 6.457], [7.856, 9.484, 8.128], [2.139, 2.891, 2.06], [3.262, 9.385, 8.46], [2.411, 2.553, 8.904], [7.313, 4.835, 3.986]], "Mg": [[4.364, 3.776, 6.297], [7.485, 1.769, 10.365], [8.861, 7.0, 6.395], [8.496, 6.569, 9.41]], "N": [[8.21, 4.745, 8.369], [2.361, 3.15, 6.891], [3.259, 10.151, 5.035]], "O": [[0.487, 0.899, 5.637], [3.556, 5.614, 7.125], [3.993, 8.32, 6.792], [2.197, 1.245, 3.113], [8.457, 3.48, 2.698], [4.094, 6.853, 3.362], [7.133, 8.951, 2.854], [7.581, 0.546, 1.379], [9.34, 10.135, 9.584], [8.782, 8.361, 5.063], [9.465, 8.142, 2.332], [5.867, 0.158, 6.613], [6.89, 7.957, 7.338], [3.862, 0.913, 8.524], [5.33, 5.844, 0.331], [4.013, 2.749, 4.559], [1.047, 3.347, 4.151], [6.65, 1.926, 3.683], [1.631, 6.586, 8.673], [2.827, 6.508, 0.487], [8.969, 10.421, 6.782], [1.677, 1.861, 0.338], [3.637, 4.025, 9.789], [7.464, 5.735, 5.869], [0.903, 4.193, 9.068], [5.257, 5.111, 5.068], [0.927, 1.137, 8.528], [0.156, 10.114, 1.384], [10.271, 7.614, 10.334], [4.91, 8.237, 1.577], [7.361, 8.109, 10.19], [5.6, 4.239, 2.685], [6.934, 6.575, 3.107], [5.678, 2.998, 7.568], [4.12, 2.697, 1.609], [6.789, 0.612, 8.973], [4.983, 0.432, 2.888], [10.133, 5.31, 6.354], [8.234, 3.372, 5.231], [9.386, 7.878, 8.031], [9.24, 2.644, 0.004], [2.533, 9.031, 2.344], [2.769, 4.694, 2.883], [1.256, 6.889, 2.338], [9.259, 5.303, 0.315], [8.715, 0.534, 3.914], [4.472, 8.053, 9.359], [1.713, 9.352, 9.696], [9.246, 5.852, 3.769], [9.533, 2.793, 7.474], [1.777, 6.383, 5.239], [0.676, 9.09, 4.275], [6.35, 3.362, 10.247], [0.598, 4.277, 1.705], [5.644, 8.22, 4.892], [1.481, 8.891, 7.283], [5.675, 5.693, 8.253]]}}, "structure_relaxed_by_dft": {"cubic_cell_side_angstrom": 10.407, "positions_angstrom": {"Al": [[4.858, 9.549, 5.711], [8.696, 4.246, 6.632], [9.601, 9.93, 5.071], [3.337, 10.324, 3.204], [6.86, 0.264, 2.959], [8.363, 2.202, 3.939], [0.555, 8.177, 8.766], [9.328, 3.856, 1.262], [6.522, 4.184, 8.64], [5.677, 7.843, 3.139], [0.721, 8.761, 2.49], [0.626, 0.387, 10.195], [3.208, 7.436, 1.94], [8.367, 7.565, 3.543], [10.169, 1.217, 7.204], [5.574, 1.273, 7.915], [5.021, 2.31, 3.147], [4.278, 5.123, 3.588], [5.689, 7.6, 0.169], [5.07, 4.079, 0.799], [9.556, 3.708, 9.021]], "Hf": [[2.138, 1.915, 5.131], [2.134, 8.42, 5.485], [3.807, 5.974, 9.166], [8.662, 9.315, 0.958], [0.784, 5.335, 3.768], [1.541, 5.098, 7.104], [0.833, 6.018, 0.395], [5.608, 6.688, 6.438], [7.824, 9.47, 8.116], [2.137, 2.896, 2.061], [3.244, 9.374, 8.441], [2.411, 2.542, 8.894], [7.297, 4.811, 3.962]], "Mg": [[4.351, 3.765, 6.292], [7.486, 1.78, 10.367], [8.82, 6.985, 6.407], [8.478, 6.57, 9.394]], "N": [[8.213, 4.767, 8.333], [2.359, 3.142, 6.873], [3.258, 10.17, 5.052]], "O": [[0.477, 0.894, 5.628], [3.53, 5.613, 7.117], [3.979, 8.305, 6.77], [2.19, 1.24, 3.099], [8.461, 3.463, 2.682], [4.088, 6.853, 3.37], [7.13, 8.932, 2.835], [7.587, 0.546, 1.377], [9.34, 10.12, 9.563], [8.773, 8.333, 5.061], [9.459, 8.138, 2.347], [5.888, 0.116, 6.663], [6.892, 7.916, 7.322], [3.86, 0.911, 8.516], [5.328, 5.846, 0.32], [4.005, 2.743, 4.545], [1.032, 3.322, 4.118], [6.65, 1.94, 3.652], [1.619, 6.583, 8.686], [2.828, 6.493, 0.505], [8.957, 10.397, 6.78], [1.671, 1.861, 0.337], [3.635, 4.017, 9.782], [7.45, 5.713, 5.842], [0.917, 4.182, 9.033], [5.244, 5.094, 5.066], [0.94, 1.124, 8.503], [0.162, 10.104, 1.386], [10.231, 7.626, 10.341], [4.894, 8.227, 1.569], [7.341, 8.117, 10.159], [5.588, 4.248, 2.669], [6.911, 6.563, 3.107], [5.675, 2.988, 7.563], [4.114, 2.698, 1.605], [6.789, 0.621, 8.992], [4.984, 0.424, 2.885], [10.131, 5.287, 6.277], [8.23, 3.36, 5.21], [9.371, 7.867, 8.024], [9.249, 2.642, 10.399], [2.528, 9.021, 2.365], [2.753, 4.697, 2.905], [1.253, 6.887, 2.353], [9.254, 5.293, 0.289], [8.681, 0.509, 3.915], [4.454, 8.044, 9.333], [1.714, 9.344, 9.69], [9.221, 5.841, 3.727], [9.521, 2.792, 7.464], [1.784, 6.376, 5.238], [0.68, 9.086, 4.287], [6.358, 3.376, 10.231], [0.601, 4.286, 1.7], [5.631, 8.224, 4.879], [1.474, 8.862, 7.272], [5.653, 5.675, 8.229]]}}, "run_times": ["melt and quench on the learned potential PET-MAD-S 1.6 (with VASP's single points, to correct its pressure), 6 runs (98 to 100 atoms): 3,504 to 3,808 s each on 4 vCPUs (Intel Xeon).", "r²SCAN+rVV10 relaxation in VASP, 6 runs (98 to 100 atoms): 288 to 857 s each on 16 vCPUs (AMD EPYC, Intel Xeon).", "r²SCAN response to a field in VASP, 4 runs (98 to 100 atoms): 512 to 1,451 s each on 16 vCPUs (AMD EPYC, Intel Xeon).", "r²SCAN+rVV10 force constants in VASP, 4 runs (98 to 100 atoms): 563 to 931 s each on 16 vCPUs (AMD EPYC, Intel Xeon).", "r²SCAN+rVV10 elastic constants in VASP, 5 runs (98 to 100 atoms): 621 to 1,045 s each on 16 vCPUs (AMD EPYC, Intel Xeon).", "HSE06 levels in VASP, 4 runs (98 to 100 atoms): 171 to 203 s each on 16 vCPUs (AMD EPYC).", "r²SCAN optical spectrum in VASP, 4 runs (98 to 100 atoms): 316 to 791 s each on 16 vCPUs (AMD EPYC).", "r²SCAN+rVV10 elastic constants in VASP, with no result: 904 s on 16 vCPUs (AMD EPYC)."]}